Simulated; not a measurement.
{"formula": "CrAu4Zn3", "space_group": "R-3m", "property": "magnetocrystalline anisotropy and orbital moments", "method": {"name": "r²SCAN with spin–orbit coupling, in the projected form, by second variation, summed by tetrahedra", "program": "dft", "known_error": "On 20 ferromagnetic metals in our tests, given their measured structures and orders, it had the measured easy direction for 16 and the anisotropy constant within a factor of two for 10, but another order can reverse its sign. r²SCAN has no unique form for spins that can tilt. On 60 random magnets with small cells, in the DFT code but with smearing, older PAW data and coarser k-meshes, the spin–orbit part in its multicollinear form, which we trust less, differed from the projected form's by a median of 21%, and had the other sign for 6. In the projected form, second variation came within 10% of self-consistent runs for 56 of the 58 of those that had both."}, "notes": ["With so heavy an element, second variation can be a third off a self-consistent result.", "The anisotropy is for 0 K, and includes the dipolar energy. We haven't tested the orbital moments against measurements.", "An element's sites are numbered as they come in the structure.", "The remaining notes are on the crystal's structure and ground state.", "r²SCAN puts the magnetic metals Cr, Fe and Co too low in energy beside many of their compounds, so one that has been made can seem unstable, most of all where that element is among its competing phases.", "r²SCAN can give a metal moments that are too large, or that the real one lacks, and can choose the wrong order."], "caution": "The crystal's structure or ground state is in some doubt; see the notes after the results.", "values": {"anisotropy_constant_MJ_per_m3": 1.79, "anisotropy_energy_meV_per_magnetic_atom": 1.4, "easy_axis": "[0.50 1 −0.09]", "hard_axis": "a", "direction_is_clear_of_the_k_point_error": true, "orbital_moments_μB": {"spins along [0.50 1 −0.09]": {"Cr": -0.038, "Au1": 0.006, "Au2": 0.004}, "spins along [0.50 1 0.33]": {"Cr": -0.037, "Au1": 0.005, "Au2": 0.002}}}, "structure": {"cell": {"a": 4.47, "c": 22.045}, "sites": [["Cr", "3a", 0, 0, 0], ["Au", "6c", 0, 0, 0.1278], ["Au", "6c", 0, 0, 0.3792], ["Zn", "3b", 0, 0, 0.5], ["Zn", "6c", 0, 0, 0.2541]], "relaxed_in": "r²SCAN", "starting_structure": "a calculated one from the Alexandria database"}, "ground_state": {"method": "r²SCAN", "program": "dft", "energy_above_hull_meV_per_atom": 27, "magnetic_order": "antiferromagnetic"}, "notes_on_the_results": {"notes": ["In the calculated order, spins are opposed in 2/3 of the Cr–Cr pairs at 4.47 Å. The real crystal's pattern can be another.", "Spin–orbit coupling is added to the collinear state by second variation. In r²SCAN the spin moments within atomic spheres are Cr ±3.71 μB.", "The easiest direction is [0.50 1 −0.09]. Spins along [0.50 1 0.33] cost 1.42 meV per magnetic atom more, and along a, the hardest, 2.02. The barrier between the first two is K = 1.79 MJ/m³, to within about 0.10 from the k-points and how they are summed. The order has less symmetry than the crystal, and this is for the domain whose spins are reversed by the shortest step along [110] and kept by that along a.", "In meV per magnetic atom, the energy along [0.50 1 0.33] less that along [0.50 1 −0.09] is made of +1.29 from spin–orbit coupling in second variation with smearing, +0.15 from removing the smearing and −0.02 from the dipolar fields between the atoms (without a sample's shape). Half the change in each element's spin–orbit energy is Cr +0.13, Au +0.86, Zn −0.07. That splits what two elements cause together equally between them, and would add up to the first part if second order were exact.", "Orbital moments are means over a site's atoms, projected on orthogonalised (Löwdin) atomic orbitals, in second variation, and positive where parallel to the atom's spin.", "The dipolar part is summed over the spin density of the run without spin–orbit coupling. It leaves out each atom's field on itself, taking an atom to be all the points that lie nearest to it.", "In its projected form, r²SCAN sees the spin density only along the direction that is being tested, so a tilt of the spins away from that direction has no exchange field.", "The finest k-mesh has 4,050 points. The directions' energies are summed on it by tetrahedra, which have no smearing but converge more slowly with the k-mesh. The density, the spin and orbital moments and the elements' shares have a Gaussian smearing of 0.1 eV. The PAW data and the cutoff, of 528 eV, are the defaults of the DFT code.", "The remaining notes are on the crystal's structure and ground state.", "In its magnetic order, a distortion strains the crystal by up to 2.4%, which is averaged out in the structure that is given."]}, "run_times": {"this_property": ["r²SCAN single point (16 atoms, 150 k-points, spin-polarised): 30 s on 8 vCPUs (Intel Xeon).", "NumPy and SciPy, dipolar sum over the spin density: 5 s on 8 vCPUs (Intel Xeon).", "r²SCAN single point with force-theorem magnetic anisotropy, continued from the converged state, 2 runs (16 atoms, 150 k-points, spin-polarised): 11 min (1,200-point k-mesh for the non-self-consistent bands) and 27 min (4,050-point k-mesh for the non-self-consistent bands) on 8 vCPUs (Intel Xeon).", "Together these used 5.1 vCPU-hours."]}}